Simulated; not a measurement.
{"formula": "Ba3Hf2O7", "space_group": "I4/mmm", "property": "point defect", "of": {"defect": "Dy on Ba's site", "site": ["Ba", "4e", 0, 0, 0.1861]}, "method": {"name": "HSE06 supercell at one k-point, with the atoms held where r²SCAN left them after a search in PBEsol, and corrected for its size, with the 4f electrons of Dy held in the core, as many as Dy³⁺ has", "program": "VASP 6.6.1, with our DFT code for the band gap and the permittivities, and pydefect 0.10.1 for the correction", "known_error": "This sort of defect wasn't checked systematically, but donors' levels deeper than 0.1 eV were 0.3 eV from measured ones on average, and anion vacancies' 0.5 eV; any level at which the 4f shell of Dy gains or loses an electron is missing, and so is any charge that needs one."}, "notes": ["Charges from +1 to −1 were calculated, in a supercell of 108 atoms whose images lie 12.5 Å apart. There, at one mean-value k-point, away from Γ, VASP relaxed eleven defect structures with PBEsol, and then, with r²SCAN, the best at each charge that the defect held. A relaxation stops, often at its first step in the second functional, once it is predicted to gain under 4 meV more in the first or 8 meV in the second, and that gain is counted. One that runs out of steps may have up to 50 meV left. The size correction (after Kumagai and Oba) uses a static permittivity of 22 to 34 by axis. Of two sites it is on the one that is lowest at a charge of +1, by 0.41 eV in PBEsol. Its other charges were started only there, and on another site its levels may differ.", "Only the nearest neighbours are listed, so longer bonds may be left out.", "The remaining notes are on the crystal's structure and ground state.", "The gap in r²SCAN is typically 20 to 30% too narrow, by our tests."], "caution": "Some of these results are doubtful; see the notes after them.", "structure": {"cell": {"a": 4.174, "c": 21.815}, "sites": [["Ba", "2a", 0, 0, 0], ["Ba", "4e", 0, 0, 0.1861], ["Hf", "4e", 0, 0, 0.4032], ["O", "2b", 0, 0, 0.5], ["O", "4e", 0, 0, 0.3078], ["O", "8g", 0, 0.5, 0.0958]], "relaxed_in": "r²SCAN", "starting_structure": "a calculated one from the Materials Project"}, "values": {"host_band_gap_eV": 5.19, "stable_charges": [1, 0], "further_charges_may_be_stable": true, "transition_levels": [{"charges": "+1/0", "above_valence_band_eV": null, "below_conduction_band_eV": null}]}, "ground_state": {"method": "r²SCAN", "program": "our DFT code", "energy_above_hull_meV_per_atom": 0, "magnetic_order": "none"}, "notes_on_the_results": {"notes": ["VASP then ran HSE06 on two of the defect's structures and on the perfect cell, with the atoms held. Those are the states that were stable in r²SCAN or might become so, and the hybrid hasn't tested any other charge. The valence-band top is the perfect cell's highest level, moved by r²SCAN's step from its k-point to the true top, and the gap of 5.2 eV is HSE06's by our DFT code. These values leave out spin–orbit coupling, which narrows the ground state's gap by 0.04 eV.", "As the Fermi level rises through the gap, the defect's charge goes from +1 to 0. (+1/0) isn't settled: at a charge of 0, the study in r²SCAN, with self-interaction taken out, traps its electron, and the hybrid binds it less than that study does, and by under 0.6 eV if at all, on a structure from that study. It isn't known whether the defect can turn negative.", "Counting from the valence-band top, the study from r²SCAN's energies, in the same gap, has (+1/0) at 4.84 eV. That study's energy at a charge of 0 isn't plain r²SCAN's, whose self-interaction tends to spread a carrier. The trapped electron's energy is taken from its orbital, as calculated in the same structure without that carrier.", "At a charge of +1, it has 7 O at 2.22 to 3.12 Å, where Ba had 9 O at 2.66 to 2.95 Å (of which 2 O are now 3.19 Å away), and lies 0.3 Å off the site.", "With self-interaction taken out, the study in r²SCAN traps an electron 0.35 eV from the conduction-band bottom, at a charge of 0. Methods can differ by half an eV or more on such a carrier, even on one structure.", "The 4f electrons of Dy are held in the core, so any band edge, level or trapping that they would bring is left out. At a charge of −1 the extra electrons spread widely from each of the search's usual starting structures that settled in PBEsol, whose conduction band lies too low. So four distorted starting structures were relaxed again at a k-point where that band lies 0.19 eV higher. The lowest structure that kept those electrons localised gave no such state back at the usual k-point, with its atoms held. A DX centre isn't ruled out.", "These further numbers aren't settled. A state at a charge of 0 isn't counted, since a carrier is bound less than in r²SCAN with its self-interaction taken out. If it is counted, then by HSE06's own states, at +1 and 0, (+1/0) lies 0.24 eV below the conduction-band bottom.", "No starting structure put a second electron into the first one's distortion, so a state with two may lie lower than any here, which would deepen its level or add one.", "HSE06 often makes so wide a gap too narrow, by a few tenths of an eV or, in the widest, by over 2 eV, so levels may lie further from one edge or both than is given, and one just inside the true gap may be missed."]}, "run_times": {"this_property": ["Our DFT code, r²SCAN single point (12 atoms, 64 k-points): 14 s on 4 vCPUs (AMD EPYC 7R43).", "Our DFT code, HSE06 single point with band energies (12 atoms, 25 k-points, bands at 5 k-points): 24 s on 16 vCPUs (AMD EPYC).", "Our DFT code, r²SCAN single point with band energies (12 atoms, 147 k-points, bands at 4 k-points): 14 s on 4 vCPUs (Intel Xeon Platinum 8488C).", "Our DFT code, r²SCAN DFPT Γ-point phonons, permittivity and Born charges with their ground state (12 atoms, 64 k-points, further k-points of its own for the field's response): 27 s on 16 vCPUs (Intel Xeon).", "pydefect, finite-size charge corrections, 20 runs: 2 to 4 s each on 4 vCPUs, summing to 50 s.", "Its runs, timed or not, include those on the perfect crystal, and the semilocal search for the defect's structures."]}}